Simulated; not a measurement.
{"film": "amorphous In₂O₃", "defect": "two H in an oxygen vacancy", "method": "Plane-wave PAW DFT in VASP 6.6.1, with the potentials In_d, Ga_d_GW, Zn, O and H, at 450 eV, in a periodic amorphous cell of about 72 metal atoms, made self-consistent at the one k-point (¼, ¼, ¼). Each run begins with a rough one in PBEsol, which in a charged cell gives a BRMIX warning, as it starts from neutral atoms. Every run is a single point at a structure that r²SCAN relaxed in our DFT code, in a cell that a learned potential had quenched. A defect's structure is a minimum from a search about one site. It needn't be the lowest there, nor its charge the stable one. The cell has one defect for about 100 O, and a uniform background cancels any charge. Its O are matched to the perfect film's by the least movement, which also names any vacant site, and a distance from the defect is from the nearest of that site and its H. r²SCAN and LAK are meta-GGAs, and HSE06 is a screened hybrid. A quadrupole coupling, as NMR sees it, is C_Q = eQV_zz/h, where V_zz is the largest principal value in size of the electric field gradient at the nucleus, with the atoms at rest and no spin. η is that tensor's asymmetry, from 0 to 1, and near 1 the sign of C_Q means little. Q is 2.85783 for ²H, −25.58 for ¹⁷O, 772 for ¹¹⁵In, 107 for ⁷¹Ga and 122 for ⁶⁷Zn, in mb (Pyykkö, Mol. Phys. 116, 1328, 2018), the last good to 8%. The cores are frozen, so their polarisation is left out. The atoms described are any H, any hydroxyl's O, the nearest metal to any H on metal and, where electrons are trapped, the nearby metal or pair of metals whose spheres gain most s electrons in r²SCAN. Beside an H, those must also match the metals that hold the electrons in our DFT code. If that leaves no O or no metal, the most changed one is added, which is that within 4 Å whose 1s level the defect moves most, up or down. In, Ga and Zn count as bonded to O within 2.65, 2.35 and 2.5 Å, and to H within 2.45, 2.2 and 2.25, and H to O within 1.3. Sites with no such form, which can be most of them, give no value. Two sites that lead to one form count once, and a quantity is over those that have it in all its methods.", "film's_making": "The film is modelled by 7 cubic, periodic and stoichiometric cells of 180 atoms, with no surface and no hydrogen of their own. A learned potential cooled each from a melt, at 30 K/ps from 1,900 to 700 K, at no pressure. Most compositions were cooled more slowly, but those like this one then tend to crystallise. 5 more of this film's cells were dropped for beginning to crystallise. r²SCAN relaxed the cells to zero pressure, though a cube keeps a shear stress of about 1 GPa, and aged them: it put a vacancy (neutral, and +2) or a proton at each O, or a hydride beside each metal atom, relaxed, undid that and relaxed again, and kept any form that was over 0.04 eV lower with no O–O or metal–metal bond. A wider search can still find lower ones. A sputtered or ALD film isn't made so, and its structure may differ.", "known_errors": "Against PySCF's r²SCAN with all electrons in 11 small molecules, the gradients at In, Ga and Zn were on average 10 to 12% too small with the usual potentials, and 2 to 4% with semicore ones, which free the next s and p shells. With either they were about 4% too small at O, and 3% too large at H. In four cells of amorphous InGaZnO₄, semicore potentials raised In's by 10%, Ga's by 9% and Zn's by 4%. No value here is corrected for that. In five defects' cells with the usual potentials, a cutoff of 600 eV or four k-points moved an element's in r²SCAN by under 1% on average. No larger cell was tried, and no second code has repeated a film.", "lab_check": "Against seven measured couplings of Zn, Ga and O in crystalline oxides and hydroxides, r²SCAN's median miss was 20%, which misses our bar of 15%, LAK's 20% and HSE06's 18%. r²SCAN's were 20 to 26% too small at three Ga, 43% at the one Zn, and up to 17% too large at three O. With semicore potentials, which we tried afterwards, its median miss was 18%. We found none at In or H, or in a film.", "summary_of": "Quadrupole couplings", "density_g/cm³": 6.77, "cells": 7, "the size of ²H's C_Q at a hydroxyl's H at charge +2, in MHz": {"values": 7, "mean": {"r²SCAN": 0.259, "LAK": 0.258, "HSE06": 0.26}, "standard_deviation": {"r²SCAN": 0.025, "LAK": 0.026, "HSE06": 0.025}, "least": {"r²SCAN": 0.221, "LAK": 0.219, "HSE06": 0.222}, "most": {"r²SCAN": 0.288, "LAK": 0.289, "HSE06": 0.289}}, "the size of ²H's C_Q at an H on metal at charge +2, in MHz": {"values": 7, "mean": {"r²SCAN": 0.042, "LAK": 0.044, "HSE06": 0.044}, "standard_deviation": {"r²SCAN": 0.009, "LAK": 0.009, "HSE06": 0.009}, "least": {"r²SCAN": 0.03, "LAK": 0.032, "HSE06": 0.031}, "most": {"r²SCAN": 0.052, "LAK": 0.055, "HSE06": 0.054}}, "the size of ²H's C_Q at an H on metal at charge 0, in MHz": {"values": 14, "how_many_of_those_are_of_a_form_that": {"leaves a lasting rearrangement of the film": 2, "relaxes to another structure in HSE06": 2}, "mean": {"r²SCAN": 0.05, "LAK": 0.052, "HSE06": 0.051}, "standard_deviation": {"r²SCAN": 0.012, "LAK": 0.012, "HSE06": 0.012}, "least": {"r²SCAN": 0.02, "LAK": 0.021, "HSE06": 0.02}, "most": {"r²SCAN": 0.068, "LAK": 0.071, "HSE06": 0.07}, "mean_by_the_atom's_neighbours,_or_for_a_hydroxyl's_H_by_its_O's": {"In2 (8 values)": {"r²SCAN": 0.054, "LAK": 0.057, "HSE06": 0.056}, "In3 (4 values)": {"r²SCAN": 0.039, "LAK": 0.041, "HSE06": 0.04}}}, "the size of ¹¹⁵In's C_Q at the nearest metal to an H on metal at charge +2, in MHz": {"values": 7, "mean": {"r²SCAN": 246, "LAK": 243, "HSE06": 259}, "standard_deviation": {"r²SCAN": 102, "LAK": 101, "HSE06": 107}, "least": {"r²SCAN": 85, "LAK": 82, "HSE06": 88}, "most": {"r²SCAN": 363, "LAK": 359, "HSE06": 380}}, "the size of ¹¹⁵In's C_Q at the nearest metal to an H on metal at charge 0, in MHz": {"values": 14, "how_many_of_those_are_of_a_form_that": {"leaves a lasting rearrangement of the film": 2, "relaxes to another structure in HSE06": 2}, "mean": {"r²SCAN": 259, "LAK": 257, "HSE06": 271}, "standard_deviation": {"r²SCAN": 84, "LAK": 83, "HSE06": 88}, "least": {"r²SCAN": 141, "LAK": 137, "HSE06": 146}, "most": {"r²SCAN": 465, "LAK": 458, "HSE06": 489}, "mean_by_the_atom's_neighbours,_or_for_a_hydroxyl's_H_by_its_O's": {"4 O and 1 H (4 values)": {"r²SCAN": 279, "LAK": 276, "HSE06": 291}, "5 O and 1 H (6 values)": {"r²SCAN": 266, "LAK": 265, "HSE06": 278}}}, "the size of ¹⁷O's C_Q at a hydroxyl's O at charge +2, in MHz": {"values": 7, "mean": {"r²SCAN": 5.35, "LAK": 5.62, "HSE06": 5.33}, "standard_deviation": {"r²SCAN": 0.44, "LAK": 0.54, "HSE06": 0.39}, "least": {"r²SCAN": 4.62, "LAK": 4.56, "HSE06": 4.75}}, "the size of ¹⁷O's C_Q at the most changed O within 4 Å at charge 0, in MHz": {"values": 7, "how_many_of_those_are_of_a_form_that": {"leaves a lasting rearrangement of the film": 1, "relaxes to another structure in HSE06": 1}, "mean": {"r²SCAN": 3.3, "LAK": 3.08, "HSE06": 3.47}, "standard_deviation": {"r²SCAN": 1.25, "LAK": 1.16, "HSE06": 1.31}, "least": {"r²SCAN": 1.61, "LAK": 1.49, "HSE06": 1.71}, "most": {"r²SCAN": 5.52, "LAK": 5.12, "HSE06": 5.79}, "mean_by_the_atom's_neighbours,_or_for_a_hydroxyl's_H_by_its_O's": {"In3 (3 values)": {"r²SCAN": 4.28, "LAK": 3.96, "HSE06": 4.53}, "In4 (4 values)": {"r²SCAN": 2.56, "LAK": 2.42, "HSE06": 2.68}}}}